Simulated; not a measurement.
{"formula": "Ba4SrBr10", "space_group": "I4/m", "property": "spin–orbit splittings at the band edges", "method": {"name": "r²SCAN with spin–orbit coupling", "program": "dft", "known_error": "In our tests on 11 semiconductors with no atom heavier than tellurium, r²SCAN's split-off energies were typically 5% under the measured ones (in Carrier and Wei, arXiv:cond-mat/0403409), while its gaps are usually too narrow, and its spin splittings have had only one test against measurement (Sakano et al., arXiv:1205.3005)."}, "notes": ["The bands, and so the gap, were made self-consistent with spin–orbit coupling, with no atom moved.", "The crystal has an inversion, which with time reversal keeps every level twofold, so no band's spins are split.", "Coordinates of k are in the reciprocal axes of the conventional cell.", "The remaining notes are on the crystal's structure and ground state.", "The gap of a halide in r²SCAN+rVV10 is typically 25 to 35% too narrow, by our tests."], "values": {"r²SCAN_gap_without_the_coupling_eV": 5.08, "r²SCAN_gap_with_the_coupling_eV": 5.06, "valence_top_at": "zone-boundary point k = (0.5, 0.5, 0)", "conduction_bottom_at": "zone-boundary point k = (1, 0, 0)", "valence_spin_splitting_meV": 0, "valence_spin_splitting_coefficient_α_eV_Å": 0, "conduction_spin_splitting_meV": 0, "conduction_spin_splitting_coefficient_α_eV_Å": 0}, "structure": {"cell": {"a": 12.019, "c": 7.606}, "sites": [["Ba", "8h", 0.2015, 0.3997, 0], ["Sr", "2a", 0, 0, 0], ["Br", "4d", 0, 0.5, 0.25], ["Br", "16i", 0.0982, 0.1957, 0.2443]], "relaxed_in": "r²SCAN+rVV10", "starting_structure": "a calculated one from the Alexandria database"}, "ground_state": {"method": "r²SCAN+rVV10", "program": "dft", "energy_above_hull_meV_per_atom": 28, "magnetic_order": "none"}, "notes_on_the_results": {"notes": ["Without the coupling, neither edge is a threefold level that lies clear of the other bands, so no split-off energy is given."]}, "run_times": {"this_property": ["r²SCAN single point, 2 runs (15 atoms): 9 s (3×3×3 k-mesh) and 17 s (81 k-points) on 4 vCPUs (Intel Xeon).", "r²SCAN single point with band energies (15 atoms, 3×3×3 k-mesh, bands at 28 k-points): 7 s on 16 vCPUs (AMD EPYC).", "r²SCAN single point with band energies (15 atoms, 3×3×3 k-mesh, bands at 9 k-points): 12 s on 4 vCPUs (Intel Xeon).", "r²SCAN+SOC single point with band energies (15 atoms, 3×3×3 k-mesh, with a search for the band edges over many further k-points): 16 s on 16 vCPUs (AMD EPYC).", "Together these used 8.7 vCPU-minutes."]}}